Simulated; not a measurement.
{"formula": "Ca2MgCl6", "space_group": "C2/m", "property": "electric field gradients and quadrupole couplings", "method": {"name": "r²SCAN+rVV10", "program": "dft", "known_error": "In our tests on 74 crystals, 83 quadrupole couplings of various elements lay typically 10% from the measured ones, and within 25% four times in five, though small ones can be far off."}, "notes": ["The gradients are for atoms at rest. Vzz is the tensor's principal value of largest size. A coupling is the size of eQVzz/h, for the isotope's tabulated quadrupole moment Q (Stone, IAEA, INDC(NDS)-0833, 2021). A site's number counts its element's sites in the structure's order.", "The remaining notes are on the crystal's structure and ground state.", "The gap of a halide in r²SCAN+rVV10 is typically 25 to 35% too narrow, by our tests."], "caution": "Some of these results are doubtful; see the notes after them.", "structure": {"cell": {"a": 13.408, "b": 3.913, "c": 9.025, "beta": 100.46}, "sites": [["Ca", "4i", 0.331, 0, 0.6785], ["Mg", "2a", 0, 0, 0], ["Cl", "4i", 0.0259, 0, 0.2797], ["Cl", "4i", 0.3107, 0, 0.3704], ["Cl", "4i", 0.3731, 0, 0.9854]], "relaxed_in": "r²SCAN+rVV10", "starting_structure": "a calculated one from the Alexandria database"}, "values": {"sites": {"Ca": {"Vzz_1e21_V_per_m2": 1.41, "asymmetry": 0.48, "isotope": "43Ca", "quadrupole_coupling_size_MHz": 1.39, "highest_NQR_line_MHz": 0.291}, "Mg": {"Vzz_1e21_V_per_m2": 0.72, "asymmetry": 0.88, "isotope": "25Mg", "quadrupole_coupling_size_MHz": 3.46, "highest_NQR_line_MHz": 0.934}, "Cl1": {"Vzz_1e21_V_per_m2": 3.16, "asymmetry": 0.08, "Vzz_axis": "at 14° to its shortest bond (to Mg)", "isotope": "35Cl", "quadrupole_coupling_size_MHz": 6.25, "highest_NQR_line_MHz": 3.13}, "Cl2": {"Vzz_1e21_V_per_m2": -1.57, "asymmetry": 0.83, "Vzz_axis": "at 62° to its shortest bond (to Ca)", "isotope": "35Cl", "quadrupole_coupling_size_MHz": 3.1, "highest_NQR_line_MHz": 1.72}, "Cl3": {"Vzz_1e21_V_per_m2": 4.26, "asymmetry": 0.63, "Vzz_axis": "along b", "isotope": "35Cl", "quadrupole_coupling_size_MHz": 8.41, "highest_NQR_line_MHz": 4.47}}}, "ground_state": {"method": "r²SCAN+rVV10", "program": "dft", "energy_above_hull_meV_per_atom": 41, "magnetic_order": "none"}, "notes_on_the_results": {"notes": ["By Löwdin's projections, Cl1's p orbital along the axis of Vzz holds 1.86 electrons, and the two across it 1.87 each on average; Cl2's p orbital along the axis of Vzz holds 1.85 electrons, and the two across it 1.83 each on average; Cl3's p orbital along the axis of Vzz holds 1.87 electrons, and the two across it 1.90 each on average. These counts move charge from anions to cations, so they compare only between sites with like neighbours, and to about 0.03 electron. In our tests an imbalance of under 0.2 electron followed the gradient poorly.", "Where the asymmetry is near 1, Vzz's sign and axis say little.", "The remaining notes are on the crystal's structure and ground state.", "Started from a learned potential's guess instead, DFT relaxes the crystal into another form, with space group C2/m and 25.58 Å³ per atom, which is 4 meV per atom lower."]}, "run_times": {"this_property": ["r²SCAN+rVV10 single point with electric field gradients (9 atoms, 180 k-points): 20 s on 4 vCPUs (Intel Xeon).", "r²SCAN+rVV10 single point (9 atoms, 180 k-points): 32 s on 4 vCPUs (Intel Xeon).", "Together these used 3.5 vCPU-minutes."]}}